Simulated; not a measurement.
{"formula": "Rb4La3PuO8", "space_group": "R-3m", "property": "refractive index and optical absorption", "method": {"name": "r²SCAN by independent particles, moved to HSE06's gap, without excitons, local fields, phonons or spin–orbit coupling", "program": "dft", "known_error": "We have no test on magnets, and in our tests on 54 other crystals with direct gaps over 1.2 eV, it missed the refractive index measured below the gap by 3% on average."}, "notes": ["Spin–orbit coupling, which is left out, splits a partly filled f shell, and may change the gap and this spectrum markedly.", "The onsets share the error of HSE06's gap. We have no test on such magnets, and in our tests on four magnetic dioxides of actinides HSE06 missed the measured gap by 0.3 eV on average.", "The remaining notes are on the crystal's structure and ground state.", "A partly filled 5f shell has several states in r²SCAN, and a calculation can end in one that is up to 0.1 eV per atom above the lowest, with another gap and another ranking of the magnetic orders.", "r²SCAN puts the filled 5f levels of plutonium too high and the empty ones too low, so the real gap may be much wider than r²SCAN's, as it was by 1.5 to 2 eV in our tests of three dioxides.", "With spin–orbit coupling a gap in r²SCAN is usually too narrow, so it needn't be nearer the real one than the gap without.", "r²SCAN can choose the wrong magnetic order, or give one to a crystal that really has none."], "caution": "Some of these results are doubtful; see the notes after them.", "structure": {"cell": {"a": 7.418, "c": 19.587}, "sites": [["Rb", "3a", 0, 0, 0], ["Rb", "9e", 0.5, 0, 0], ["La", "9d", 0.5, 0, 0.5], ["Pu", "3b", 0, 0, 0.5], ["O", "6c", 0, 0, 0.2275], ["O", "18h", 0.1634, 0.8366, 0.5605]], "relaxed_in": "r²SCAN", "starting_structure": "a calculated one from the Alexandria database"}, "values": {"refractive_index_at_long_wavelengths": 1.88, "electronic_permittivity": 3.55, "refractive_index_at_589_nm": 1.95, "refractive_index_at_589_nm_by_polarisation": {"across c": 1.99, "along c": 1.86}, "birefringence_at_long_wavelengths": 0.108, "birefringence_at_589_nm": 0.135, "abbe_number": null, "onset_of_direct_absorption_at_1_per_μm_eV": 2.5, "onset_above_band_gap_eV": 0.17, "onset_of_direct_absorption_at_10_per_μm_eV": 5.76, "direct_absorption_at_589_nm_per_μm": 0, "efficiency_of_an_ideal_solar_cell_0.5_μm_thick_by_direct_absorption_percent": 11.6}, "ground_state": {"method": "r²SCAN", "program": "dft", "energy_above_hull_meV_per_atom": 5, "magnetic_order": "ferromagnetic", "kind_of_order_is_decided_in_this_method": false}, "notes_on_the_results": {"notes": ["Every transition is moved up by 1.43 eV, which makes the least direct gap 2.33 eV, as in HSE06. That is also its band gap. The calculated cell is nearly 4 copies of a smaller one, whose bands it folds together, so the least direct gap here may be an indirect gap of that smaller cell.", "The transition across r²SCAN's least direct gap, at Γ in this cell's folded zone, is weak: its Kane energy 2|p|²/m is 0.06 eV, as a mean over polarisations (0.06 across c and 0.07 along c). That is summed over the 3 transitions within about 0.03 eV of the lowest. No transition at that point up to 3.0 eV higher has a mean Kane energy of 1 eV.", "Some polarisation reaches 1 per μm at 2.45 eV, and at 2.63 eV all of them do, a spread of 0.18 eV. By axis, it is first reached at 2.52 eV across c and 2.48 eV along c.", "Up to 9 eV, the mean ε₂, smoothed by 0.1 eV, has peaks of 0.57 at 4.0 eV and 3.6 at 8.2 eV.", "The mean index rises by 0.0735 from 656 to 486 nm, for an Abbe number of 12.9, which doesn't count, since the crystal absorbs at or near those wavelengths.", "Sunlight (AM1.5G) offers 8.5 mA/cm² above the band gap of 2.33 eV, of which a film 500 nm thick on a mirror, with no reflection at its front, absorbs 6.3. With only the radiative loss of a perfect absorber with that gap, a film's efficiency would be 11.6%. That is as uncertain as the absorption near the edge.", "The shift exceeds the gap that it corrects, so the strength of the absorption near the edge is uncertain. Where that absorption is strong, the index is uncertain too, even at long wavelengths. In a magnet one shift for all transitions is crude, and those within an ion's own shell, which colour many such crystals, are missing. Its magnetic order, with its orbitals, has less symmetry than the given structure, and so adds to any difference between polarisations. Domains, or warmth, would average that part out. With Pu, spin–orbit coupling could lower the edge by anything from almost nothing to about 1.2 eV, and no value from this spectrum is corrected for that. If p, d or f levels of Pu form a band edge, spin–orbit coupling mixes them, which can brighten a weak or forbidden transition, though not one that parity forbids, and can shrink the spread between polarisations. r²SCAN misplaces the f levels of La and Pu, so the transitions from or to them are unreliable.", "The order of its spins splits polarisations that the given structure makes alike, so the spread of the onsets is unsure, and the birefringence may owe something to that order.", "The remaining notes are on the crystal's structure and ground state.", "The ground state's moments on plutonium are the spins alone, without the orbital moments that spin–orbit coupling brings. The real moments on plutonium, and their order, may be quite different, or they may vanish.", "The magnetic order is undecided, since the lowest states are too close to rank with confidence. The spins lie 7.4 Å or more apart and hardly couple, so they would be paramagnetic at all but the lowest temperatures."]}, "run_times": {"this_property": ["HSE06 single point with band energies, 2 runs (16 atoms, 3×3×3 k-mesh, bands at 7 k-points, spin-polarised): 6.0 to 7.3 min each on 16 vCPUs (Intel Xeon).", "PBEsol+U single point, 2 runs (16 atoms, 2×2×2 k-mesh, spin-polarised): 22 to 35 s each on 4 vCPUs (Intel Xeon).", "PBEsol+U search for the lowest filling of the orbitals (16 atoms, 2×2×2 k-mesh, spin-polarised, light settings): 79 s on 4 vCPUs (Intel Xeon).", "r²SCAN single point with independent-particle optics, 2 runs (16 atoms, 5×5×5 k-mesh, spin-polarised): 27 s (1 k-point for the optics, 71 empty bands) and 8.0 min (109 empty bands, k·p interpolation between the k-points) on 16 vCPUs (AMD EPYC).", "Together these used 6.0 vCPU-hours."]}}